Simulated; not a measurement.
{"formula": "AgZnAl2", "space_group": "R-3m", "property": "surface energy and work function", "of": {"face": "(1 0 -1 1)", "termination": "half a plane of Zn, with Al at 0.64 Å beneath it as cut"}, "method": {"name": "r²SCAN on a slab", "program": "dft", "known_error": "In our r²SCAN tests, work functions were 0.2 eV too low on average and up to 0.7 (37 faces of 16 crystals), and five elements' mean surface energies within 21% of measurement; compounds' are untested."}, "notes": ["The surface stress is rough: in our test on one face of a metal, it went from 0.8 to 1.9 N/m with the mesh and the thickness.", "The cut leaves half of one plane on each side, and a face that ends in a whole plane can have very different values.", "The slab is bare and stoichiometric. A learned potential (PET-OMat) chose its cut and starting positions, from which r²SCAN relaxed it. A reconstruction may have been missed, and no other thickness was tried."], "values": {"surface_energy_J_per_m2": 0.84, "work_function_eV": 4.31, "tensile_surface_stress_averaged_over_directions_N_per_m": 1.4, "outer_atoms_move_out_from_slab_middle_A": {"Zn": -0.43}}, "structure": {"cell": {"a": 2.933, "c": 25.709}, "sites": [["Ag", "3a", 0, 0, 0], ["Zn", "3b", 0, 0, 0.5], ["Al", "6c", 0, 0, 0.2482]], "relaxed_in": "r²SCAN", "starting_structure": "a calculated one from the Alexandria database", "slab": {"atoms": 48, "thickness_A": 15.2, "surface_cell": {"a": 5.87, "b": 8.74, "gamma": 99.7}}}, "ground_state": {"method": "r²SCAN", "program": "dft", "energy_above_hull_meV_per_atom": 28, "magnetic_order": "none"}, "notes_on_the_results": {"notes": ["The cut breaks 15.8 Al–Al (2.93 Å), 11.9 Zn–Al (2.70 Å), 11.9 Zn–Zn (2.93 Å), 7.9 Ag–Ag (2.93 Å) and 7.9 Ag–Al (2.77 Å) bonds per nm², for the two new faces together.", "Another cut of this face gives 0.88 J/m², as the mean of its two sides."]}, "run_times": {"this_property": ["The learned potential PET-OMat, first guess at the structure, which DFT may not use (4 atoms): 12 s on 4 vCPUs (AMD EPYC).", "The learned potential PET-OMat, screening and relaxations of candidate slabs, 3 runs (at most 112 atoms): from 19 s (1 face) to 2.2 min (13 faces) on 16 vCPUs, summing to 3.0 min.", "r²SCAN relaxation in a fixed cell (28 atoms, 52 k-points, cell with vacuum, 5 steps): 4 s on one H100 GPU.", "r²SCAN relaxation in a fixed cell, 2 runs (8 atoms, 169 k-points, cell with vacuum): 20 s (4 steps) and 42 s (5 steps) on 4 vCPUs (Intel Xeon).", "r²SCAN relaxation in a fixed cell, 2 runs (cell with vacuum): 32 s (24 atoms, 65 k-points, 4 steps) and 50 s (48 atoms, 35 k-points, 5 steps) on 16 vCPUs (AMD EPYC).", "r²SCAN single point (28 atoms, 114 k-points, cell with vacuum): 3 s on one H100 GPU.", "r²SCAN single point, 5 runs: from 19 s (8 atoms, 361 k-points, cell with vacuum) to 2.1 min (4 atoms, 3,458 k-points) on 4 vCPUs (Intel Xeon), summing to 4.3 min.", "r²SCAN single point, 3 runs: from 25 s (8 atoms, 1,820 k-points) to 2.0 min (24 atoms, 133 k-points, cell with vacuum) on 16 vCPUs, summing to 3.8 min.", "Together these used 2.6 vCPU-hours and 7 s of an H100.", "These runs were for 5 cuts of its faces together."]}}